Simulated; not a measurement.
{"formula": "Mg3Rh2PtIn3", "space_group": "P-62m", "property": "Bader charges", "method": {"name": "r²SCAN, with Bader's analysis of the density", "program": "our DFT code", "known_error": "In our tests on over 100 crystals, our DFT code's and VASP's mean charges of an element differed by 0.01 e in the median, and by about 0.3 e at most, in perchlorates, where our DFT code's match a calculation with all the electrons."}, "notes": ["A Bader charge is not an oxidation state: in a salt it's usually smaller, and in an alloy it also counts how the atoms share the space.", "Our own script averages the atoms' charges, and gives any maximum of the density on a bond between two like atoms of a non-metal or metalloid to those atoms.", "Electrons between the atoms, as in an electride, count as an atom's unless the density has a maximum there.", "The values leave out spin–orbit coupling."], "structure": {"cell": {"a": 7.589, "c": 3.19}, "sites": [["Mg", "3f", 0.2786, 0, 0], ["Rh", "2c", "1/3", "2/3", 0], ["Pt", "1b", 0, 0, 0.5], ["In", "3g", 0.6152, 0, 0.5]], "relaxed_in": "r²SCAN", "starting_structure": "a calculated one from the Alexandria database"}, "values": {"mean_charges_e": {"Mg": 1.58, "Rh": -1.31, "Pt": -2.3, "In": 0.06}, "mean_basin_volumes_Å3": {"Mg": 5.8, "Rh": 23.9, "Pt": 30.4, "In": 21.1}}, "ground_state": {"method": "r²SCAN", "program": "our DFT code", "energy_above_hull_meV_per_atom": 64, "magnetic_order": "none"}, "run_times": {"this_property": ["Our DFT code, r²SCAN single point with Bader charges (9 atoms, 784 k-points): 30 s on 4 vCPUs (AMD EPYC)."]}}